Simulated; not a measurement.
{"formula": "GaPSe3S", "space_group": "P1", "property": "electronic permittivity and Born charges", "method": {"name": "HSE06 perturbation theory, with the ions held, on the structure from r²SCAN+rVV10", "program": "dft", "known_error": "In our tests of HSE06 on 19 crystals without moments, the electronic permittivity was typically 2% from the measured one, and at worst 35% too low."}, "notes": ["The indices and the reflectance, at normal incidence, hold well below the gap and above the vibrations, and the polarisability is by Clausius and Mossotti's relation. A single permittivity is a mean over directions, and the single index and the reflectance follow from the mean electronic permittivity. The principal indices are listed lowest first, and the birefringence is their spread.", "Tensors have x along a and y in the plane of a and b, and a Born tensor is that of the atom at its site's listed position, with a row for each direction of the field. An element's sites are numbered in the structure's order.", "The structure's stability wasn't tested in HSE06.", "The remaining notes are on the crystal's structure and ground state.", "The gap in r²SCAN+rVV10 is typically 20 to 30% too narrow, by our tests."], "values": {"electronic_permittivity": 6.02, "refractive_index": 2.45, "principal_refractive_indices": [2.415, 2.451, 2.496], "birefringence": 0.081, "reflectance_below_the_gap": 0.177, "electronic_polarisability_Å3_per_formula_unit": 22.3, "electronic_permittivity_tensor": [[6.0, -0.03, 0.02], [-0.03, 5.89, 0.13], [0.02, 0.13, 6.18]], "born_charges_e": [{"site": "Ga", "mean": 2.76, "tensor": [[2.75, -0.87, 0], [0.96, 2.73, -0.06], [0.03, 0.01, 2.8]]}, {"site": "P", "mean": 2.59, "tensor": [[2.51, 1.04, 0], [-0.99, 2.54, 0], [0.1, -0.06, 2.71]]}, {"site": "Se1", "mean": -1.17, "tensor": [[-0.7, 0.01, -0.21], [-0.03, -1.66, -0.53], [-0.31, -0.59, -1.14]]}, {"site": "Se2", "mean": -1.24, "tensor": [[-1.66, 0, -0.42], [0.05, -0.75, 0.01], [-0.52, 0.06, -1.31]]}, {"site": "Se3", "mean": -1.27, "tensor": [[-0.87, -0.01, -0.12], [0.06, -1.64, 0.51], [-0.07, 0.51, -1.31]]}, {"site": "S", "mean": -1.66, "tensor": [[-2.03, -0.17, 0.74], [-0.04, -1.21, 0.07], [0.78, 0.06, -1.74]]}]}, "structure": {"cell": {"a": 5.661, "b": 5.732, "c": 6.074, "alpha": 118.14, "beta": 116.98, "gamma": 89.82}, "sites": [["Ga", "1a", 0, 0, 0], ["P", "1a", 0.2413, 0.7492, 0.5071], ["Se", "1a", 0.3675, 0.405, 0.2536], ["Se", "1a", 0.5888, 0.1162, 0.7542], ["Se", "1a", 0.8767, 0.8496, 0.2528], ["S", "1a", 0.1428, 0.6465, 0.7424]], "relaxed_in": "r²SCAN+rVV10", "starting_structure": "a calculated one from the Open Quantum Materials Database"}, "ground_state": {"method": "r²SCAN+rVV10", "program": "dft", "energy_above_hull_meV_per_atom": 0, "magnetic_order": "none"}, "run_times": {"this_property": ["HSE06 single point (6 atoms, 36 k-points): 8 s on 16 vCPUs (AMD EPYC).", "HSE06 DFPT permittivity and Born charges with their ground state (6 atoms, 36 k-points, further k-points of its own for the field's response): 73 s on 16 vCPUs (AMD EPYC).", "Together these used 22 vCPU-minutes."]}}